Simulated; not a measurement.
{"formula": "Tl2GeBr2F2", "space_group": "I4/mmm", "property": "refractive index and optical absorption", "method": {"name": "r²SCAN by independent particles, moved to HSE06's gap, without excitons, local fields, phonons or spin–orbit coupling", "program": "dft", "known_error": "In our tests on 54 crystals with direct gaps over 1.2 eV, it missed the refractive index measured below the gap by 3% on average, while Abbe numbers were about a quarter too high, and absorption near the edge was often only half the measured."}, "notes": ["If p, d or f levels of Tl form a band edge, spin–orbit coupling mixes them, which can brighten a weak or forbidden transition, though not one that parity forbids.", "The onsets share the error of HSE06's gap. In our tests on 150 semiconductors to which it gave 1 to 4 eV, HSE06 missed the measured gap by 0.3 eV on average, and was up to about 1 eV too narrow in ionic ones.", "In our tests on five halides of Tl or Pb, HSE06's gap with the coupling was 0.4 to 1.0 eV narrower than the measured one.", "Coordinates of k are in the reciprocal axes of the conventional cell.", "The remaining notes are on the crystal's structure and ground state.", "Without spin–orbit coupling, the gap in r²SCAN of a halide of Tl or Pb is typically about 10% too narrow.", "With spin–orbit coupling a gap in r²SCAN is usually too narrow, so it needn't be nearer the real one than the gap without."], "values": {"refractive_index_at_long_wavelengths": 2.23, "electronic_permittivity": 4.95, "refractive_index_at_589_nm": 2.35, "refractive_index_at_589_nm_by_polarisation": {"across c": 2.26, "along c": 2.51}, "birefringence_at_long_wavelengths": 0.19, "birefringence_at_589_nm": 0.249, "abbe_number": 13, "onset_of_direct_absorption_at_1_per_μm_eV": 3.43, "onset_above_band_gap_eV": 0.27, "onset_of_direct_absorption_at_10_per_μm_eV": 3.59, "direct_absorption_at_589_nm_per_μm": 0, "efficiency_of_an_ideal_solar_cell_0.5_μm_thick_by_direct_absorption_percent": 1.4}, "structure": {"cell": {"a": 4.535, "c": 16.675}, "sites": [["Tl", "4e", 0, 0, 0.3737], ["Ge", "2a", 0, 0, 0], ["Br", "4e", 0, 0, 0.172], ["F", "4c", 0, 0.5, 0]], "relaxed_in": "r²SCAN", "starting_structure": "a calculated one from the Open Quantum Materials Database"}, "ground_state": {"method": "r²SCAN", "program": "dft", "energy_above_hull_meV_per_atom": 129, "magnetic_order": "none"}, "notes_on_the_results": {"notes": ["Every transition is moved up by 0.59 eV, which makes the least direct gap 3.42 eV, as in HSE06. The band gap in HSE06 is 3.16 eV, and without phonons nothing is absorbed between the two.", "The transition across r²SCAN's least direct gap, at the zone-boundary point k = (0.5, 0.5, 0), is weak: its Kane energy 2|p|²/m is 1.00 eV, as a mean over polarisations (1.5 across c and 0.00 along c). The first transition at that point whose mean Kane energy is 1 eV or more lies 0.11 eV higher.", "The polarisations' onsets lie close together: their spread, from where one reaches 1 per μm to where all do, is 0.07 eV.", "Up to 10 eV, the mean ε₂, smoothed by 0.1 eV, has peaks of 7.0 at 4.8 eV and 9.0 at 6.4 eV.", "Sunlight (AM1.5G) offers 1.2 mA/cm² above the band gap of 3.16 eV, of which a film 500 nm thick on a mirror, with no reflection at its front, absorbs 0.5 by direct transitions. With only the radiative loss of a perfect absorber with that gap, a film's efficiency would be 1.4%.", "Spin–orbit coupling, which is left out, narrows the band gap by 0.11 eV, but hardly changes the least direct one."]}, "run_times": {"this_property": ["HSE06 single point with band energies (7 atoms, 75 k-points, bands at 4 k-points): 16 s on 16 vCPUs (Intel Xeon).", "r²SCAN single point with independent-particle optics (7 atoms, 100 k-points, 50-point k-mesh for the optics, 66 bands, k·p interpolation between the k-points): 27 s on 4 vCPUs (Intel Xeon).", "r²SCAN single point with independent-particle optics (7 atoms, 100 k-points, 1 k-point for the optics, 15 empty bands): 5 s on 4 vCPUs (Intel Xeon).", "Together these used 6.4 vCPU-minutes."]}}